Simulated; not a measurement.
{"formula": "Zr2Rh2Ga3", "space_group": "C2/m", "property": "orbital make-up of the electronic states", "method": {"name": "r²SCAN, with Löwdin's projections of the states", "program": "our DFT code", "known_error": "In our tests on 61 crystals, our DFT code and VASP agreed within 0.05 eV on a centre and 1 point on a share nine times in ten, but another choice of orbitals often changes a share by 10 to 60% of itself, and typically moves a centre by 0.1 eV, or by 0.3 for an early metal's d and 0.7 for a metal's p."}, "notes": ["Our DFT code projects the states on free atoms' orbitals, made orthogonal by Löwdin's method, and our own script averages over energy, so counts and shares are approximate.", "A shell's centre is the mean energy of the middle 80% of its filled states, over all its element's atoms, and its marks are the means around their 10% and 90% points. Its count includes its share of the bonds, so a formally empty shell has one too.", "Energies are from the Fermi level, and states are counted down to −12 eV, or −17 for Zr 4d, Ga 4s and Ga 4p. A shell may have gaps between its marks, so its centre is a mean and needn't be a level. Weight in a distant band can pull a mark far out, and the centre too.", "Densities of states are of both spins, and are converged to about 5%, except beside narrow peaks and in dips. Those at the Fermi level are averaged over about 0.1 eV, so beside a steep edge they take in its tail.", "The rest of the states lies in shells that aren't named, such as most elements' outer s, or in no orbital, as between the atoms. Most metals' empty p shells aren't projected on, so their neighbours' counts and shares take in part of that weight."], "structure": {"cell": {"a": 9.529, "b": 4.187, "c": 6.335, "beta": 111.83}, "sites": [["Zr", "4i", 0.3482, 0, 0.225], ["Rh", "4i", 0.358, 0, 0.7944], ["Ga", "2a", 0, 0, 0], ["Ga", "4i", 0.1154, 0, 0.4449]], "relaxed_in": "r²SCAN", "starting_structure": "a calculated one from the Alexandria database"}, "values": {"filled_shells": {"Zr 4d": {"electrons_per_atom": 2.9, "centre_eV": -2.31, "lower_mark_eV": -5.7, "upper_mark_eV": -0.4}, "Rh 4d": {"electrons_per_atom": 8.3, "centre_eV": -3.03, "lower_mark_eV": -4.6, "upper_mark_eV": -1.4}, "Ga 4s": {"electrons_per_atom": 1.1, "centre_eV": -7.27, "lower_mark_eV": -9.5, "upper_mark_eV": -2.6}, "Ga 4p": {"electrons_per_atom": 2.3, "centre_eV": -3.44, "lower_mark_eV": -7.4, "upper_mark_eV": -0.7}}, "states_at_the_fermi_level_per_eV_per_atom": 0.47, "mean_states_per_eV_per_atom_in_ranges_from_the_fermi_level": {"−1.5 to 0 eV": 0.6, "−0.3 to 0 eV": 0.48, "0 to 0.3 eV": 0.48, "0 to 1.5 eV": 0.53}, "shares_at_the_fermi_level_percent": {"Zr 4d": 43, "Rh 4d": 26, "Ga 4p": 24, "Ga 4s": 2, "the rest": 6}, "states_at_the_fermi_level_per_eV_per_atom_of_its_element": {"Zr 4d": 0.7, "Rh 4d": 0.43, "Ga 4s": 0.024, "Ga 4p": 0.26}}, "ground_state": {"method": "r²SCAN", "program": "our DFT code", "energy_above_hull_meV_per_atom": 50, "magnetic_order": "none"}, "notes_on_the_results": {"notes": ["Within 1.5 eV of the Fermi level the density of states, per eV and atom and averaged over about 0.1 eV, is highest (0.79) at +1.15 eV. Within 1.5 eV of the Fermi level it is lowest (0.32) at +0.65 eV."]}, "run_times": {"this_property": ["Our DFT code, r²SCAN single point with density of states (7 atoms, 486 k-points, 3,179-point k-mesh for the density of states): 34 s on 16 vCPUs (AMD EPYC)."]}}